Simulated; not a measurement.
{"formula": "RbBa2P5O15", "space_group": "Pc", "property": "relaxed structure and formation energy", "method": {"name": "r²SCAN", "program": "dft", "known_error": "On oxides and halides in our tests, it missed measured formation enthalpies by 0.07 eV per atom and volumes by 1% on average. Its competing phases and elements may have used any of our builds. Put on one zero, their energies agreed within 0.13 meV per atom in nine of ten, but about one magnetic run in fifty ended in another state."}, "notes": ["A learned potential took the relaxation's first steps, and DFT finished it. No distortion of lower symmetry was looked for, except any that an order of spins or orbitals brings, so the crystal may be unstable against one.", "The hull is built from a list of measured and predicted phases of these elements, in the same method. Most of those were relaxed by a learned potential and then loosely by DFT, which in a few left the potential's cell as it was.", "A label such as Ba1 counts that element's sites, in the structure's order.", "The formation energy is relative to bcc Rb, bcc Ba, black P (measured enthalpies usually start from red P or else from white P, which lies higher) and O₂ molecules.", "Our list of phases has no other structure of this formula, so none was compared.", "The gap in r²SCAN is typically 20 to 30% too narrow, by our tests."], "values": {"formation_energy_eV_per_atom": -2.672, "energy_above_hull_meV_per_atom": 5, "cohesive_energy_eV_per_atom": 5.47, "band_gap_eV": 6.0, "gap_is_direct": false, "least_direct_gap_eV": 6.03, "density_g_per_cm3": 3.6, "volume_Å3_per_atom": 15.16, "magnetic_order": "none", "dimensions_of_bonding": 3, "is_polar": true, "nearest_neighbours_Å": {"P–O": 1.48, "Ba–O": 2.64, "Rb–O": 2.82}, "neighbours": {"Rb": "10 O at 2.82 to 3.54 Å [2 more O at 3.80 to 3.83 Å]", "Ba1 and Ba2": "8 O at 2.64 to 3.08 Å [more O from 3.56 Å]", "P1, P2, P3, P4 and P5": "4 O at 1.48 to 1.64 Å", "O1, O5 and O15": "1 P at 1.49 to 1.50 Å, 2 Ba at 2.73 to 3.00 Å and 1 Rb at 3.12 to 3.18 Å", "O2 and O10": "2 P at 1.60 to 1.64 Å (129 to 139° apart) and 1 Rb at 3.21 to 3.54 Å", "O3, O8 and O14": "1 P at 1.48 to 1.49 Å, 1 Ba at 2.64 to 2.78 Å and 1 Rb at 2.82 to 2.99 Å", "O4, O9 and O13": "2 P at 1.59 to 1.62 Å (132 to 142° apart)", "O6": "1 P at 1.48 Å, 1 Ba at 2.72 Å and 1 Rb at 3.36 Å", "O7 and O12": "1 P at 1.49 Å and 2 Ba at 2.76 to 2.99 Å", "O11": "1 P at 1.49 Å, 2 Ba at 2.64 and 3.08 Å and 1 Rb at 3.03 Å"}, "shortest_distances_of_other_pairs_Å": {"Ba–P": 3.4, "Rb–P": 3.56}, "lowest_mixture_of_other_formulas": [{"formula": "BaP2O6", "space_group": "P2_1/c", "share_of_atoms": 0.587, "formation_energy_eV_per_atom": -2.737, "structure_is_from": "the Materials Project"}, {"formula": "Rb2BaP4O12", "space_group": "I-4", "share_of_atoms": 0.413, "formation_energy_eV_per_atom": -2.59, "structure_is_by_analogy": true}], "energy_above_that_mixture_meV_per_atom": 5}, "measured": ["Measured at 173 K: a = 8.681 Å, b = 7.312 Å, c = 13.837 Å and β = 128.50° (Zhao et al., Journal of the American Chemical Society, 2014; COD 4121993). The relaxed volume is 1.4% larger. In the measured cell, the relaxed fractional coordinates put every atom within 0.05 Å of its measured place.", "Measured: volume 14.94 Å³/atom (173 K, diffraction)."], "structure": {"cell": {"a": 8.716, "b": 7.334, "c": 13.935, "beta": 128.48}, "sites": [["Rb", "2a", 0, 0.1412, 0.0004], ["Ba", "2a", 0.1829, 0.3402, 0.3788], ["Ba", "2a", 0.5922, 0.3707, 0.2904], ["P", "2a", 0.0921, 0.3933, 0.6082], ["P", "2a", 0.3924, 0.158, 0.985], ["P", "2a", 0.4161, 0.152, 0.7836], ["P", "2a", 0.7601, 0.3456, 0.6195], ["P", "2a", 0.8058, 0.0494, 0.1866], ["O", "2a", 0.1987, 0.455, 0.1986], ["O", "2a", 0.2353, 0.2242, 0.646], ["O", "2a", 0.2953, 0.013, 0.4789], ["O", "2a", 0.3289, 0.2117, 0.8533], ["O", "2a", 0.361, 0.3239, 0.0338], ["O", "2a", 0.4242, 0.049, 0.2773], ["O", "2a", 0.5777, 0.3591, 0.4899], ["O", "2a", 0.5896, 0.2674, 0.8291], ["O", "2a", 0.621, 0.1231, 0.0555], ["O", "2a", 0.7587, 0.1634, 0.6816], ["O", "2a", 0.8112, 0.1244, 0.2882], ["O", "2a", 0.8167, 0.4961, 0.7075], ["O", "2a", 0.9364, 0.2987, 0.616], ["O", "2a", 0.979, 0.0825, 0.1922], ["O", "2a", 0.9947, 0.435, 0.4769]], "relaxed_in": "r²SCAN", "before_relaxation": {"source": "a measured one from the Crystallography Open Database", "space_group": "Pc", "cell": {"a": 8.681, "b": 7.312, "c": 13.837, "beta": 128.5}, "sites": [["Rb", "2a", 0, 0.1419, 0], ["Ba", "2a", 0.1846, 0.3415, 0.3802], ["Ba", "2a", 0.5922, 0.3731, 0.2901], ["P", "2a", 0.092, 0.395, 0.6084], ["P", "2a", 0.3895, 0.158, 0.984], ["P", "2a", 0.4145, 0.1497, 0.7819], ["P", "2a", 0.761, 0.3446, 0.6209], ["P", "2a", 0.8058, 0.0506, 0.1867], ["O", "2a", 0.1997, 0.4541, 0.1991], ["O", "2a", 0.2359, 0.2261, 0.6442], ["O", "2a", 0.291, 0.0118, 0.4781], ["O", "2a", 0.3274, 0.2117, 0.851], ["O", "2a", 0.3575, 0.3255, 0.0327], ["O", "2a", 0.4195, 0.0506, 0.2748], ["O", "2a", 0.5796, 0.3578, 0.4915], ["O", "2a", 0.5911, 0.2612, 0.8286], ["O", "2a", 0.6195, 0.1222, 0.0555], ["O", "2a", 0.7635, 0.1626, 0.6838], ["O", "2a", 0.8168, 0.1234, 0.2912], ["O", "2a", 0.8184, 0.4955, 0.7093], ["O", "2a", 0.9381, 0.2991, 0.6175], ["O", "2a", 0.9764, 0.0848, 0.1891], ["O", "2a", 0.9928, 0.4389, 0.4768]]}}, "notes_on_the_results": {"notes": ["Through its 8 O, Ba1 shares a face with 1 Ba, edges with 1 Ba and 1 P, and corners with 1 Ba and 6 P. Through its 8 O, Ba2 shares a face with 1 Ba, an edge with 1 Ba, and corners with 1 Ba and 8 P. Through its 4 O, each P shares an edge with 0 to 1 Ba, and corners with 1 to 4 Ba and 2 P (P–O–P 129 to 142°). That count leaves out Rb.", "The relaxed crystal is itself among the listed phases, and the Materials Project or the COD lists a sample in its space group.", "No moments survive from a start with parallel spins.", "The band gap is indirect, from the zone-boundary point k = (0.5, 0.5, 0) to Γ. The least direct gap lies at Γ. Here k is in the reciprocal axes of the conventional cell."]}, "run_times": {"relaxation_and_ground_state": ["The learned potential PET-MAD, first guess at the structure, which DFT may not use (46 atoms): 21 s on 4 vCPUs (AMD EPYC).", "r²SCAN single point, 2 runs (46 atoms): 28 s (75 k-points) and 71 s (18 k-points, spin-polarised) on 16 vCPUs.", "r²SCAN relaxation (46 atoms, 18 k-points, 8 steps): 27 s on 16 vCPUs (AMD EPYC).", "r²SCAN single point with band energies, 2 runs (46 atoms, 18 k-points): 41 s (bands at 60 k-points) and 94 s (bands at 21 k-points) on 16 vCPUs.", "Together these used 71 vCPU-minutes."]}}